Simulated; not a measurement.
{"formula": "Sr3MgOs2O9", "space_group": "P-3m1", "property": "band gap", "method": {"name": "HSE06, without phonons or spin–orbit coupling", "program": "dft", "known_error": "In our one test on a magnet of a 4d or 5d metal HSE06's gap was about 2 eV wider than the measured one, and in 44 magnetic insulators of 3d metals it missed by 0.7 eV on average."}, "notes": ["Spin–orbit coupling, which is left out, may change this gap.", "The remaining notes are on the crystal's structure and ground state.", "The magnetic orders were compared without spin–orbit coupling, which is strong on Os, and can change which is lowest.", "r²SCAN can choose the wrong magnetic order, or give one to a crystal that really has none."], "structure": {"cell": {"a": 5.582, "c": 6.839}, "sites": [["Sr", "1a", 0, 0, 0], ["Sr", "2d", "1/3", "2/3", 0.345], ["Mg", "1b", 0, 0, 0.5], ["Os", "2d", "1/3", "2/3", 0.8322], ["O", "3e", 0.5, 0, 0], ["O", "6i", 0.1712, 0.8288, 0.6726]], "relaxed_in": "r²SCAN", "starting_structure": "a calculated one from the Alexandria database"}, "values": {"band_gap_eV": 2.44, "gap_type": "indirect", "valence_top_at": "L", "conduction_bottom_at": "M", "least_direct_gap_eV": 2.51, "least_direct_gap_at": "M", "band_gap_with_spin_orbit_eV": null}, "ground_state": {"method": "r²SCAN", "program": "dft", "energy_above_hull_meV_per_atom": 0, "band_gap_eV": 1.17, "band_gap_with_spin_orbit_eV": 1.01, "magnetic_order": "antiferromagnetic"}, "notes_on_the_results": {"notes": ["HSE06 with spin–orbit coupling isn't set up here for magnets. The change that the coupling makes in r²SCAN would leave a gap of 2.28 eV, but what it does to this partly filled shell there needn't hold in HSE06."]}, "run_times": {"this_property": ["HSE06 single point with band energies (15 atoms, 36 k-points, bands at 3 k-points, spin-polarised): 1.8 min on 16 vCPUs (Intel Xeon)."]}}